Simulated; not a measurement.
{"formula": "ThIn3", "space_group": "Pm-3m", "property": "surface energy and work function", "of": {"face": "(1 1 0)", "termination": "half a plane of In, with ThIn at 1.67 Å beneath it as cut"}, "method": {"name": "r²SCAN on a slab", "program": "dft", "known_error": "In our r²SCAN tests, work functions were 0.2 eV too low on average and up to 0.7 (37 faces of 16 crystals), and five elements' mean surface energies within 21% of measurement; compounds' are untested."}, "notes": ["The surface stress is rough: in our test on one face of a metal, it went from 0.8 to 1.9 N/m with the mesh and the thickness.", "The cut leaves half of one plane on each side, and a face that ends in a whole plane can have very different values.", "The cut breaks 19.0 In–In (3.34 Å) and 19.0 Th–In (3.34 Å) bonds per nm², for the two new faces together.", "The slab is bare and stoichiometric. A learned potential (PET-OMat) chose its cut and starting positions, from which r²SCAN relaxed it. A reconstruction may have been missed, and no other thickness was tried.", "The values leave out spin–orbit coupling."], "values": {"surface_energy_J_per_m2": 1.02, "work_function_eV": 3.85, "tensile_surface_stress_averaged_over_directions_N_per_m": 0.9, "outer_atoms_move_out_from_slab_middle_A": {"In": -0.17}}, "structure": {"cell": {"a": 4.724}, "sites": [["Th", "1a", 0, 0, 0], ["In", "3c", 0, 0.5, 0.5]], "relaxed_in": "r²SCAN", "starting_structure": "a calculated one from the Materials Project", "slab": {"atoms": 40, "thickness_A": 16.7, "surface_cell": {"a": 6.68, "b": 9.45, "gamma": 90.0}}}, "ground_state": {"method": "r²SCAN", "program": "dft", "energy_above_hull_meV_per_atom": 0, "magnetic_order": "none"}, "notes_on_the_results": {"notes": ["Another cut of this face gives 1.04 J/m², as the mean of its two sides."]}, "run_times": {"this_property": ["The learned potential PET-OMat, first guess at the structure, which DFT may not use (4 atoms): 7 s on 4 vCPUs (AMD EPYC).", "The learned potential PET-OMat, screening and relaxations of candidate slabs, 3 runs (at most 112 atoms): from 28 s (1 face) to 92 s (9 faces) on 16 vCPUs (AMD EPYC), summing to 2.6 min.", "r²SCAN relaxation in a fixed cell, 4 runs (cell with vacuum): from 19 s (24 atoms, 36 k-points, 5 steps) to 64 s (20 atoms, 48 k-points, 5 steps) on 16 vCPUs (AMD EPYC), summing to 2.7 min.", "r²SCAN single point, 3 runs (cell with vacuum): from 14 s (24 atoms, 81 k-points) to 46 s (40 atoms, 54 k-points) on 16 vCPUs (AMD EPYC), summing to 96 s.", "r²SCAN single point, 5 runs: from 17 s (4 atoms, 2,016 k-points) to 67 s (8 atoms, 1,080 k-points) on 4 vCPUs (AMD EPYC), summing to 3.3 min.", "Together these used 2.1 vCPU-hours.", "These runs were for 4 cuts of its faces together."]}}